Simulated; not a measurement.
{"formula": "YTaN2", "space_group": "Pnma", "property": "surface energy and work function", "of": {"face": "(1 0 0)", "termination": "YTa, with N at 0.44 Å beneath it as cut"}, "method": {"name": "r²SCAN on a slab", "program": "dft", "known_error": "In our r²SCAN tests, work functions were 0.2 eV too low on average and up to 0.7 (37 faces of 16 crystals), and five elements' mean surface energies within 21% of measurement; compounds' are untested."}, "notes": ["The surface stress is rough: in our test on one face of a metal, it went from 0.8 to 1.9 N/m with the mesh and the thickness.", "The cut breaks 22.5 Y–Ta (3.22 to 3.30 Å), 16.9 Y–N (2.45 Å), 11.3 Ta–N (2.09 to 2.23 Å), 5.6 Ta–Ta (3.13 Å) and 5.6 Y–Y (3.55 Å) bonds per nm², for the two new faces together.", "The slab is bare and stoichiometric. A learned potential (PET-OMat) chose its cut and starting positions, from which r²SCAN relaxed it. A reconstruction may have been missed, and no other thickness was tried.", "The values leave out spin–orbit coupling."], "caution": "The crystal's structure or ground state is in some doubt; see the notes after the results.", "structure": {"cell": {"a": 5.65, "b": 3.228, "c": 11.004}, "sites": [["Y", "4c", 0.0891, 0.25, 0.1361], ["Ta", "4c", 0.4196, 0.25, 0.8854], ["N", "4c", 0.1625, 0.25, 0.758], ["N", "4c", 0.2407, 0.25, 0.4971]], "relaxed_in": "r²SCAN", "starting_structure": "a calculated one from the Alexandria database", "slab": {"atoms": 32, "thickness_A": 11.3, "surface_cell": {"a": 3.23, "b": 11.0, "gamma": 90.0}}}, "values": {"surface_energy_J_per_m2": 2.65, "work_function_eV": 3.8, "tensile_surface_stress_averaged_over_directions_N_per_m": -1.8, "outer_atoms_move_out_from_slab_middle_A": {"Y": -0.1, "Ta": -0.24}}, "ground_state": {"method": "r²SCAN", "program": "dft", "energy_above_hull_meV_per_atom": 26, "magnetic_order": "none"}, "notes_on_the_results": {"notes": ["The slab has a gap of 0.18 eV, at whose middle the Fermi level is taken.", "The remaining notes are on the crystal's structure and ground state.", "The ground state's bands, in r²SCAN, touch or overlap only slightly, and that functional can close a real gap."]}, "run_times": {"this_property": ["The learned potential PET-OMat, first guess at the structure, which DFT may not use (16 atoms): 11 s on 4 vCPUs (AMD EPYC).", "The learned potential PET-OMat, screening and relaxations of candidate slabs, 3 runs (at most 112 atoms): from 41 s (1 face) to 2.6 min (13 faces) on 16 vCPUs, summing to 4.2 min.", "r²SCAN relaxation in a fixed cell (64 atoms, 24 k-points, cell with vacuum, 8 steps): 2.2 min on 16 vCPUs (AMD EPYC).", "r²SCAN single point (64 atoms, 45 k-points, cell with vacuum): 78 s on 16 vCPUs (AMD EPYC).", "r²SCAN single point (16 atoms, 1,080 k-points): 1.9 min on 4 vCPUs (Intel Xeon 6975P-C).", "r²SCAN relaxation in a fixed cell, 2 runs (cell with vacuum): 19 s (16 atoms, 84 k-points, 6 steps) and 48 s (32 atoms, 48 k-points, 9 steps) on 16 vCPUs (AMD EPYC).", "r²SCAN single point, 4 runs: from 10 s (16 atoms, 1,020 k-points) to 26 s (32 atoms, 85 k-points, cell with vacuum) on 16 vCPUs (AMD EPYC), summing to 73 s.", "r²SCAN single point with band energies (32 atoms, 85 k-points, bands at 23 k-points, cell with vacuum): 32 s on 16 vCPUs (AMD EPYC).", "Together these used 3.0 vCPU-hours.", "These runs were for 3 cuts of its faces together."]}}